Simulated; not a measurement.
{"formula": "TiCoIrPt", "space_group": "Pmmm", "property": "relaxed structure and formation energy", "method": {"name": "r²SCAN", "program": "dft", "known_error": "On magnetic metals in our tests, it missed measured formation enthalpies by 0.08 eV per atom and volumes by 2% on average. Its competing phases and elements may have used any of our builds. Put on one zero, their energies agreed within 0.13 meV per atom in nine of ten, but about one magnetic run in fifty ended in another state."}, "notes": ["A learned potential took the relaxation's first steps, and DFT finished it. No distortion of lower symmetry was looked for, except any that an order of spins or orbitals brings, so the crystal may be unstable against one.", "In our tests the cohesive energies of 22 transition metals missed by 0.4 eV per atom on average, and a compound carries its elements' errors in proportion.", "The states at the Fermi level are averaged over about 0.1 eV.", "The formation energy is relative to ω-Ti (lower in r²SCAN than its usual form), ferromagnetic fcc Co (lower in r²SCAN than its usual form), fcc Ir and fcc Pt.", "Our list of phases has no other structure of this formula, so none was compared.", "r²SCAN puts the magnetic metals Cr, Fe and Co too low in energy beside many of their compounds, so one that has been made can seem unstable, most of all where that element is among its competing phases. In our tests, the formation energies of CoSb, Co₂P, Zr₂Co, HfCo₂, FeGe, FeSi and Cr₃Si lay about 0.1 to 0.2 eV per atom above measured ones, but those of Pt's alloys with Cr or Fe (CrPt₃, FePt, FePt₃ and Fe₃Pt) lay about as far below.", "r²SCAN can give a metal moments that are too large, or that the real one lacks, and can choose the wrong order."], "values": {"formation_energy_eV_per_atom": -0.701, "energy_above_hull_meV_per_atom": 1, "cohesive_energy_eV_per_atom": 6.25, "band_gap_eV": 0.0, "states_at_fermi_level_per_eV_per_atom": 0.4, "unenhanced_sommerfeld_coefficient_mJ_per_K2_per_mol_of_atoms": 0.95, "density_g_per_cm3": 14.85, "volume_Å3_per_atom": 13.81, "magnetic_order": "antiferromagnetic", "kind_of_order_is_decided_in_this_method": true, "net_moment_μB_per_formula_unit": 0.0, "formation_energy_with_spin_orbit_eV_per_atom": -0.695, "band_gap_with_spin_orbit_eV": 0.0, "states_at_fermi_level_with_spin_orbit_per_eV_per_atom": 0.41, "dimensions_of_bonding": 3, "is_polar": false, "nearest_neighbours_Å": {"Co–Pt": 2.67, "Ti–Ir": 2.67}, "neighbours": {"Ti": "4 Ir at 2.67 Å, 4 Pt at 2.67 Å and 4 Co at 2.74 Å [cuboctahedron]", "Co": "4 Pt at 2.67 Å, 4 Ir at 2.67 Å and 4 Ti at 2.74 Å [cuboctahedron]", "Ir": "4 Ti at 2.67 Å, 4 Co at 2.67 Å and 4 Pt at 2.74 Å [cuboctahedron]", "Pt": "4 Co at 2.67 Å, 4 Ti at 2.67 Å and 4 Ir at 2.74 Å [cuboctahedron]"}, "shortest_distances_of_other_pairs_Å": {"Ti–Ti": 3.67, "Co–Co": 3.67, "Ir–Ir": 3.67, "Pt–Pt": 3.67}, "lowest_mixture_of_other_formulas": [{"formula": "TiCoPt2", "space_group": "P4/mmm", "share_of_atoms": 0.467, "formation_energy_eV_per_atom": -0.762, "structure_is_from": "Alexandria"}, {"formula": "Ti3Ir5", "space_group": "Cmmm", "share_of_atoms": 0.267, "formation_energy_eV_per_atom": -0.89, "structure_is_from": "Alexandria"}, {"formula": "Ti2Ir5Pt", "space_group": "Pbam", "share_of_atoms": 0.133, "formation_energy_eV_per_atom": -0.819, "structure_is_by_analogy": true}, {"formula": "Co", "share_of_atoms": 0.133}], "energy_above_that_mixture_meV_per_atom": 1}, "structure": {"cell": {"a": 3.671, "b": 3.872, "c": 3.886}, "sites": [["Ti", "1a", 0, 0, 0], ["Co", "1g", 0, 0.5, 0.5], ["Ir", "1f", 0.5, 0.5, 0], ["Pt", "1d", 0.5, 0, 0.5]], "relaxed_in": "r²SCAN", "before_relaxation": {"source": "a calculated one from the Alexandria database", "space_group": "Pmmm", "cell": {"a": 3.734, "b": 3.798, "c": 3.893}, "sites": [["Ti", "1a", 0, 0, 0], ["Co", "1g", 0, 0.5, 0.5], ["Ir", "1f", 0.5, 0.5, 0], ["Pt", "1d", 0.5, 0, 0.5]]}}, "notes_on_the_results": {"notes": ["The values with spin–orbit coupling rest on a further run, with no atom moved and the spins started along c. All the others leave it out. The coupling's change in the states at the Fermi level is only rough, above all near a band's edge, since its tetrahedra aren't corrected for the bands' curvature.", "The hull is built from a list of measured and predicted phases of these elements, in the same method. Most of those were relaxed by a learned potential and then loosely by DFT, which in a few left the potential's cell as it was. Where a further search of such a phase's structure and magnetic order ended lower and lowers the hull, that result counts."]}, "run_times": {"relaxation_and_ground_state": ["The learned potential PET-OMat, first guess at the structure, which DFT may not use (4 atoms): 6 s on 4 vCPUs (AMD EPYC).", "r²SCAN single point, 2 runs (4 atoms, spin-polarised): 13 s (144 k-points) and 33 s (784 k-points, light settings) on 4 vCPUs (AMD EPYC).", "r²SCAN relaxation, 5 runs (spin-polarised): from 12 s (4 atoms, 686 k-points, 6 steps) to 24 s (8 atoms, 800 k-points, 4 steps) on 16 vCPUs (AMD EPYC), summing to 89 s.", "r²SCAN single point, 10 runs (light settings): from 7 s (4 atoms, 784 k-points) to 26 s (8 atoms, 384 k-points, spin-polarised) on 4 vCPUs (AMD EPYC), summing to 3.1 min.", "r²SCAN single point (8 atoms, 800 k-points, spin-polarised): 16 s on 16 vCPUs (AMD EPYC).", "r²SCAN single point with band energies (8 atoms, 800 k-points, bands at 283 k-points, spin-polarised): 22 s on 16 vCPUs (AMD EPYC).", "r²SCAN single point with density of states (8 atoms, 216 k-points, 1,728-point k-mesh for the density of states, spin-polarised): 15 s on 16 vCPUs (AMD EPYC).", "r²SCAN+SOC single point with density of states (8 atoms, 216 k-points, 1,728-point k-mesh for the density of states): 42 s on 16 vCPUs (AMD EPYC).", "Together these used 65 vCPU-minutes."]}}